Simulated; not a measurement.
{"title": "Surface group's replacement, on hydroxylated β-Ga₂O₃(010), with 5.8 terminal OH and 5.8 bridging OH per nm²: HCOOH replaces a surface OH with O₂CH, releasing H₂O", "sort": "surface group's replacement", "process": "Steps of this sort occur in a surface's treatment before or during atomic layer deposition. These molecules and this surface are one of many combinations that were calculated for comparison, and need not be a working process.", "equation": "OH* + HCOOH → O₂CH* + H₂O", "notation": "A star marks what is bound to the surface.", "surface": "hydroxylated β-Ga₂O₃(010), with 5.8 terminal OH and 5.8 bridging OH per nm²", "molecules": ["HCOOH, formic acid", "H₂O, water"], "series": [{"series": "on several surfaces: HCOOH replaces a surface OH with O₂CH, releasing H₂O", "what_changes": "the surface", "here": "hydroxylated β-Ga₂O₃(010), with 5.8 terminal OH and 5.8 bridging OH per nm²"}, {"series": "on hydroxylated β-Ga₂O₃(010), with 5.8 terminal OH and 5.8 bridging OH per nm²: HY replaces a surface OH with Y, releasing H₂O", "what_changes": "the molecule HY", "here": "HCOOH"}], "method": {"slab": "The slab was cut from the bulk crystal, with 6 planes, of which the lowest 2 are held. Water was split on it, at places that were sought with the learned potential PET-MAD and ranked in r²SCAN+rVV10. Its back has the same ending, which is held too. The cell has r²SCAN+rVV10's own lattice constants. For this record DFT relaxed all but the 64 held atoms of the slab's 168 (Ga₄₈H₃₂O₈₈), in a periodic cell of 11.59 by 12.21 Å at 104° (1.37 nm²) that is 27.5 Å high.", "dft": "Plane-wave PAW DFT in our DFT code, with a cutoff of 540 eV (around which the plane waves fade out), the Γ point alone, Gaussian smearing of 0.01 eV and a dipole correction. Each gas is one molecule in a box, at the same cutoff. Structures were converged on r²SCAN+rVV10's own forces, to 0.03 eV/Å unless a doubt says otherwise, by our optimiser, in which a learned potential only chooses the next point. Each energy is then a single point with a search for lower electronic states, magnetic ones included. The values in HSE06-D3(BJ), rev-vdW-DF2, RPBE and ωB97M-V are such single points on r²SCAN+rVV10's structures, and not those methods' own minima or saddles. RPBE has no dispersion term, so can put a state that dispersion binds, as it does a large adsorbed molecule, far too high.", "search": "Paths were searched with the potential PET-MAD (PET-MAD-S 1.6, learned from r²SCAN without spin), with D3(BJ) added. From 10 choices of reacting atoms it relaxed 224 poses with the bonds half made, tried to climb from 35 of them to saddles, and drove the bonds from 20 other starts, and found 25 paths, repeats included. The choices were of these sorts: in place of an OH bonded to one Ga, with the molecule's hydrogen going straight to the OH; in place of an OH bonded to one Ga, with the acid's other oxygen binding; at a Ga atom bonded to five O, beside an OH bonded to one Ga, with the molecule's hydrogen going straight to the OH; at a Ga atom bonded to five O, beside an OH bonded to one Ga, with the acid's other oxygen binding. A second learned potential made 166 further searches for saddles and relaxed 200 poses of the adsorbed gas. One of the lowest paths was then tried in DFT. A lower path, or another reaction altogether, may exist. Any barrier between the gas and the path's start wasn't searched for in DFT.", "zero_point_terms": "They are harmonic, from the vibrations of 13 atoms at and around the reacting bonds, with all the others held. Each is for r²SCAN+rVV10's own states, and needn't suit a method whose value is between others."}, "known_errors": ["This sort of step hasn't been checked against measurements. Where 17 of our saddles' energies from the gas were set against experiments, mostly for small molecules on silicon and metals, r²SCAN+rVV10 was off by 0.38 eV on average (70% of their mean size), and too low in 16. On the same structures the error was 0.30 eV (55%) in rev-vdW-DF2, 0.28 eV (51%) in RPBE.", "In 97 random steps of this kind, searched with one potential, a second search with twice the tries found a path more than 0.1 eV lower, or one with no barrier, in 16, where barriers averaged 0.9 eV. Three slower ones hadn't ended, and neither search can find a mechanism that wasn't among its routes.", "On our structures, mostly of non-metals, VASP's single points repeated 133 of r²SCAN+rVV10's barriers to 0.008 eV on average (1% of their mean size), and 159 reaction energies to 0.012 eV (1%). A finer k-mesh moved such values by under 0.01 eV on average (under 1%), and by 0.17 eV at most.", "Energies are electronic ones, extrapolated to no smearing, with no zero-point, thermal or entropy terms and no spin–orbit coupling. They hold for this slab and coverage, and the slab's size wasn't varied for this case."], "reacting_bonds": {"site_and_mechanism": "in place of an OH bonded to one Ga, with the acid's other oxygen binding", "bonds_to_form": ["H172–O155", "Ga127–O171"], "bonds_to_break": ["O169–H172"], "bonds_free_to_break_or_stay": ["Ga127–O155"]}, "outcome": "No barrier was found along this path. DFT followed it downhill to the reacted state. It starts 0.36 eV below the reactants apart, with the gas's nearest atom 2.3 Å from one of the surface's. The gas can also stay whole, as the adsorbed complex, and the barrier from that is unknown. The path's largest rise is from the path's end to the products apart.", "values": [{"quantity": "barrier from the path's start to its end", "definition": "No saddle was found, in r²SCAN+rVV10. The other methods didn't test that.", "eV": {"r²SCAN+rVV10": 0.0}}, {"quantity": "largest rise", "definition": "Each method's own largest rise from one state to a later one, between the reactants and the products, among the states that it calculated, but for the adsorbed complex. In r²SCAN+rVV10 it's from the path's end to the products apart.", "eV": {"r²SCAN+rVV10": 0.77, "HSE06-D3(BJ)": 0.69, "rev-vdW-DF2": 0.69, "RPBE": 0.15, "ωB97M-V": 0.6}, "agreement": "The slab's 4 methods with dispersion span 0.17 eV, or 22% of r²SCAN+rVV10's value.", "zero_point_term_to_add_eV": {"r²SCAN+rVV10": -0.08}}, {"quantity": "adsorption energy", "definition": "The energy of the adsorbed complex less that of the reactants apart. It's negative where the gas binds, before it reacts. Only places near the reacting sites were searched.", "eV": {"r²SCAN+rVV10": -1.18, "HSE06-D3(BJ)": -1.04, "rev-vdW-DF2": -0.96, "RPBE": -0.14, "ωB97M-V": -1.07}, "agreement": "The slab's 4 methods with dispersion agree on the sign, and span 0.22 eV, or 19% of r²SCAN+rVV10's value. RPBE, without dispersion, has the same sign as r²SCAN+rVV10.", "zero_point_term_to_add_eV": {"r²SCAN+rVV10": 0.01}}, {"quantity": "reaction energy", "definition": "The energy of the products apart less that of the reactants apart. It's negative where the step releases energy. The surface after was relaxed from this path's end, and may not be in its lowest form.", "eV": {"r²SCAN+rVV10": -0.46, "HSE06-D3(BJ)": -0.41, "rev-vdW-DF2": -0.34, "RPBE": -0.11, "ωB97M-V": -0.5}, "agreement": "The slab's 4 methods with dispersion agree on the sign, and span 0.16 eV, or 35% of r²SCAN+rVV10's value. RPBE, without dispersion, has the same sign as r²SCAN+rVV10.", "zero_point_term_to_add_eV": {"r²SCAN+rVV10": -0.06}}, {"quantity": "reaction energy to the lowest product found", "definition": "The same equation's energy, to the lowest product of a separate search over sites and conformers, which a learned potential proposed and DFT relaxed. No path to that product was calculated. This case's series take this value. Its route or site, before it relaxed: in place of an OH bonded to one Ga, with the molecule's hydrogen going straight to the OH. In it Ga127 is bonded to O129, O107, O135, O112, O169, O171 and C170; O169 is bonded to C170 and Ga127.", "eV": {"r²SCAN+rVV10": -0.57, "HSE06-D3(BJ)": -0.51, "rev-vdW-DF2": -0.46, "RPBE": -0.24, "ωB97M-V": -0.6}, "agreement": "The slab's 4 methods with dispersion agree on the sign, and span 0.14 eV, or 25% of r²SCAN+rVV10's value. RPBE, without dispersion, has the same sign as r²SCAN+rVV10."}, {"quantity": "reaction energy before anything leaves", "definition": "The energy of the path's end less that of the reactants apart.", "eV": {"r²SCAN+rVV10": -1.23, "HSE06-D3(BJ)": -1.1, "rev-vdW-DF2": -1.03, "RPBE": -0.26, "ωB97M-V": -1.1}, "agreement": "The slab's 4 methods with dispersion agree on the sign, and span 0.20 eV, or 16% of r²SCAN+rVV10's value. RPBE, without dispersion, has the same sign as r²SCAN+rVV10.", "zero_point_term_to_add_eV": {"r²SCAN+rVV10": 0.01}}, {"quantity": "desorption energy of what leaves", "definition": "The energy of the products apart less that of the path's end. It includes the surface's relaxation afterwards, and no barrier to it was searched for.", "eV": {"r²SCAN+rVV10": 0.77, "HSE06-D3(BJ)": 0.69, "rev-vdW-DF2": 0.69, "RPBE": 0.15, "ωB97M-V": 0.6}, "agreement": "The slab's 4 methods with dispersion agree on the sign, and span 0.17 eV, or 22% of r²SCAN+rVV10's value. RPBE, without dispersion, has the same sign as r²SCAN+rVV10.", "zero_point_term_to_add_eV": {"r²SCAN+rVV10": -0.08}}], "states": {"about": "All of these are r²SCAN+rVV10's, unless a key names another method. An atom's number is its place in the cell, and a bonded neighbour is any atom within about 1.3 times the sum of the covalent radii, which at a saddle can be a mere contact. Energies count from the surface before the step, with any arriving gas far away. Stiff vibrations are the harmonic ones above 1300 cm⁻¹, of the atoms around the reacting bonds alone. A slab's gap and edges are those of the whole thin slab at its k-points, surface states and underside included, so they aren't the material's own. Where a molecule has no bound empty level, its LUMO is a state of its box. The dipole is the whole cell's, and is positive where its positive end is on top.", "in_order": [{"state": "the surface before the step", "is": "a minimum", "lengths_Å": {"Ga127–O155": 1.86}, "stiff_vibrations_per_cm": [3319, 3830], "bonded_neighbours_Å": {"Ga127": "O155 1.86, O129 1.88, O107 1.88, O135 1.94, O112 2.06", "O155": "H161 0.96, Ga127 1.86"}, "bader_charges_e": {"Ga127": 2.0, "O155": -1.25}, "gap_eV": {"r²SCAN+rVV10": 3.46, "HSE06-D3(BJ)": 4.69}, "band_edges_from_the_vacuum_eV": {"r²SCAN+rVV10": {"highest_filled": -6.92, "lowest_empty": -3.46}, "HSE06-D3(BJ)": {"highest_filled": -7.78, "lowest_empty": -3.09}}, "dipole_e_Å": -0.04}, {"state": "the arriving gas", "is": "a molecule of CH₂O₂", "lengths_Å": {"O169–H172": 0.97}, "stiff_vibrations_per_cm": [1303, 1405, 1809, 3031, 3708], "bonded_neighbours_Å": {"O169": "H172 0.97, C170 1.34", "O171": "C170 1.20", "H172": "O169 0.97"}, "bader_charges_e": {"O169": -1.15, "O171": -1.21, "H172": 0.59}, "homo_lumo_gap_eV": {"r²SCAN+rVV10": 6.06, "HSE06-D3(BJ)": 7.47}}, {"state": "the adsorbed complex", "is": "a minimum off the path, the lowest that was found with the gas whole, which may lie at another site", "energy_eV": -1.18, "lengths_Å": {"O169–H172": 1.09, "O171–Ga128": 2.1, "H172–O155": 1.4}, "stiff_vibrations_per_cm": [1366, 1405, 1503, 1603, 1904, 3066, 3319, 3759], "bonded_neighbours_Å": {"Ga128": "O156 1.88, O130 1.90, O108 1.95, O136 1.98, O171 2.10, O111 2.11", "O155": "H161 0.97, Ga127 1.90", "O169": "H172 1.09, C170 1.27", "O171": "C170 1.24, Ga128 2.10", "H172": "O169 1.09"}, "bader_charges_e": {"Ga128": 2.04, "O155": -1.23, "O169": -1.23, "O171": -1.27, "H172": 0.66, "sum over the atoms from the gas": -0.01}, "gap_eV": {"r²SCAN+rVV10": 3.49, "HSE06-D3(BJ)": 4.71}, "dipole_e_Å": 0.08, "other_bonds_since_the_reactants": "Ga128–O171 formed"}, {"state": "the path's start", "is": "no minimum, but the point from which DFT's free relaxation began, as the potential's search placed it", "energy_eV": -0.36, "lengths_Å": {"H172–O155": 2.28, "Ga127–O171": 3.86, "O169–H172": 0.97, "Ga127–O155": 1.89}}, {"state": "the path's end", "is": "a minimum", "energy_eV": -1.23, "lengths_Å": {"H172–O155": 1.09, "Ga127–O171": 2.0, "O169–H172": 1.35, "Ga127–O155": 2.03}, "stiff_vibrations_per_cm": [1372, 1395, 1405, 1632, 1914, 2998, 3312, 3418], "bonded_neighbours_Å": {"Ga127": "O129 1.90, O135 1.95, O107 1.96, O171 2.00, O112 2.02, O155 2.03", "O155": "H161 0.98, H172 1.09, Ga127 2.03", "O169": "C170 1.25", "O171": "C170 1.27, Ga127 2.00", "H172": "O155 1.09"}, "bader_charges_e": {"Ga127": 2.05, "O155": -1.28, "O169": -1.24, "O171": -1.26, "H172": 0.65}, "gap_eV": {"r²SCAN+rVV10": 3.5, "HSE06-D3(BJ)": 4.72}, "dipole_e_Å": -0.1}, {"state": "the surface after the step", "is": "a minimum", "lengths_Å": {"Ga127–O171": 2.12}, "stiff_vibrations_per_cm": [1320, 1384, 1592, 3059, 3361], "bonded_neighbours_Å": {"Ga127": "O129 1.89, O107 1.92, O135 1.95, O112 1.98, O169 2.07, O171 2.12, C170 2.42", "O169": "C170 1.28, Ga127 2.07", "O171": "C170 1.25, Ga127 2.12"}, "bader_charges_e": {"Ga127": 2.02, "O169": -1.26, "O171": -1.23}, "gap_eV": {"r²SCAN+rVV10": 3.48, "HSE06-D3(BJ)": 4.7}, "band_edges_from_the_vacuum_eV": {"r²SCAN+rVV10": {"highest_filled": -6.77, "lowest_empty": -3.29}, "HSE06-D3(BJ)": {"highest_filled": -7.63, "lowest_empty": -2.92}}, "dipole_e_Å": 0.07, "other_bonds_since_the_reactants": "Ga127–O169 formed"}, {"state": "the leaving gas", "is": "a molecule of H₂O", "lengths_Å": {"H172–O155": 0.96}, "stiff_vibrations_per_cm": [1642, 3810, 3913], "bonded_neighbours_Å": {"O155": "H172 0.96, H161 0.96", "H172": "O155 0.96"}, "bader_charges_e": {"O155": -1.14, "H172": 0.57}, "homo_lumo_gap_eV": {"r²SCAN+rVV10": 7.22, "HSE06-D3(BJ)": 7.97}}]}, "structures": {"about": "Positions in Å of the reacting groups and the atoms that hold them, with the vacuum along +z. The slab is periodic in its plane, so two bonded atoms may be printed a cell apart. The minima and saddles are r²SCAN+rVV10's.", "the path's start": "O107 4.37 7.84 14.04; O112 7.03 7.94 14.17; Ga127 5.48 7.85 15.57; O129 5.82 9.69 15.60; O135 5.88 5.96 15.65; O155 4.34 7.57 17.05; H161 3.78 8.35 17.18; O169 4.93 7.90 20.15; C170 6.19 8.35 20.07; O171 6.93 8.21 19.13; H172 4.71 7.50 19.30; H173 6.46 8.87 21.00", "the path's end": "O107 4.44 7.83 14.11; O112 7.06 7.95 14.17; Ga127 5.68 7.86 15.64; O129 5.82 9.75 15.53; O135 5.79 5.91 15.65; O155 4.11 7.80 16.94; H161 3.49 8.54 16.74; O169 5.52 7.99 18.91; C170 6.66 7.96 18.41; O171 6.95 7.85 17.18; H172 4.62 7.93 17.90; H173 7.52 8.02 19.10"}, "run_times": ["search for the step's paths with the learned potential PET-MAD and D3(BJ) (173 atoms): 6,666 s on 16 vCPUs (AMD EPYC).", "first guesses at the step's saddles with the learned potential PET-MAD and D3(BJ) (173 atoms): 787 s on 16 vCPUs (AMD EPYC).", "searches for saddles and their ends with a learned potential, and not DFT, 3 runs (173 atoms): 28 to 305 s each on one shared H100.", "turning groups about their bonds, with no energies: 3 s on 4 vCPUs (AMD EPYC).", "relaxations with a learned potential, and not DFT, 2 runs (170 to 173 atoms): 23 to 56 s each on one shared H100.", "checks of the proposed structures with the learned potential PET-MAD and D3(BJ), 2 runs (173 atoms): 65 to 259 s each on 8 vCPUs (AMD EPYC, Intel Xeon).", "r²SCAN+rVV10 relaxation in our DFT code, with the learned potential PET-MAD choosing the steps, 10 runs (168 to 173 atoms): 39 to 263 s each on 16 vCPUs (AMD EPYC, Intel Xeon).", "r²SCAN+rVV10 single point in our DFT code, with a search for lower electronic states, 12 runs (168 to 173 atoms): 55 to 280 s each on 16 vCPUs (AMD EPYC, Intel Xeon).", "r²SCAN+rVV10 relaxation of a molecule in our DFT code, with the learned potential PET-MAD choosing the steps, 2 runs (3 to 5 atoms): 24 to 48 s each on 8 vCPUs (AMD EPYC, Intel Xeon).", "r²SCAN+rVV10 single point of a molecule in our DFT code, with a search for lower electronic states, 2 runs (3 to 5 atoms): 16 to 39 s each on 8 vCPUs (AMD EPYC, Intel Xeon).", "r²SCAN+rVV10 search for saddles and their ends in our DFT code, with the learned potential PET-MAD choosing the steps (173 atoms): 702 s on 16 vCPUs (Intel Xeon).", "search for the lowest product with the learned potential PET-MAD and D3(BJ) (173 atoms): 1,302 s on 16 vCPUs (AMD EPYC).", "rev-vdW-DF2 single point in our DFT code, with a search for lower electronic states, 2 runs (168 to 170 atoms): 60 to 303 s each on 16 vCPUs (AMD EPYC, Intel Xeon).", "RPBE single point in our DFT code, with a search for lower electronic states, 2 runs (168 to 170 atoms): 48 to 49 s each on 16 vCPUs (AMD EPYC, Intel Xeon).", "HSE06-D3(BJ) single point in our DFT code, with a search for lower electronic states (170 atoms): 19 s on one H100.", "ωB97M-V single point in our DFT code, with a search for lower electronic states (170 atoms): 34 s on one H100.", "rev-vdW-DF2 single point of a molecule in our DFT code, with a search for lower electronic states, 2 runs (3 to 5 atoms): 10 to 21 s each on 8 vCPUs (AMD EPYC).", "RPBE single point of a molecule in our DFT code, with a search for lower electronic states, 2 runs (3 to 5 atoms): 7 to 12 s each on 8 vCPUs (AMD EPYC).", "HSE06-D3(BJ) single point of a molecule in our DFT code, with a search for lower electronic states, 2 runs (3 to 5 atoms): 16 to 19 s each on 8 vCPUs (AMD EPYC).", "ωB97M-V single point of a molecule in our DFT code, with a search for lower electronic states, 2 runs (3 to 5 atoms): 42 to 63 s each on 8 vCPUs (AMD EPYC).", "HSE06-D3(BJ) single point in our DFT code, with a search for lower electronic states (168 atoms): 18 s on one H200.", "ωB97M-V single point in our DFT code, with a search for lower electronic states (168 atoms): 33 s on one H200.", "rev-vdW-DF2 single points on 3 structures in our DFT code, with a search for lower electronic states (173 atoms): 229 s on 16 vCPUs (Intel Xeon).", "RPBE single points on 3 structures in our DFT code, with a search for lower electronic states (173 atoms): 455 s on 16 vCPUs (Intel Xeon).", "HSE06-D3(BJ) single points on 3 structures in our DFT code, with a search for lower electronic states (173 atoms): 63 s on one H100.", "ωB97M-V single points on 3 structures in our DFT code, with a search for lower electronic states (173 atoms): 101 s on one H100.", "r²SCAN+rVV10 force constants by finite differences in our DFT code, 4 runs (168 to 173 atoms): 983 to 1,424 s each on 16 vCPUs (Intel Xeon).", "r²SCAN+rVV10 force constants by finite differences in our DFT code, 2 runs (3 to 5 atoms): 65 to 69 s each on 8 vCPUs (AMD EPYC)."]}